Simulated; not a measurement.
{"formula": "TiAl", "space_group": "Pmma", "property": "plasma frequency and Fermi velocity", "method": {"name": "r²SCAN", "program": "The DFT code and BoltzTraP2 26.3.1", "known_error": "In our tests on 28 metals, its plasma frequencies missed the measured ones by 13% in the median and were mostly too high, most of all in the magnets Fe and FeSn, at 1.7 and 2.6 times the measured."}, "notes": ["BoltzTraP2 interpolated the bands from 657 irreducible k-points. The sums over the Fermi surface are at 300 K, without spin–orbit coupling. The plasma frequency is Drude's, unscreened. All electrons are taken to have one mean free path λ, which isn't calculated. Correlations that make electrons heavier are left out.", "These are the figures of the magnetic order that is given, and can change much with that order.", "The remaining notes are on the crystal's structure and ground state.", "r²SCAN can give a metal moments that are too large, or that the real one lacks, and can choose the wrong order."], "caution": "The crystal's structure or ground state is in some doubt; see the notes after the results.", "values": {"plasma_frequency_eV": 3.05, "rms_fermi_velocity_1e5_m_per_s": 3.23, "resistivity_times_mean_free_path_1e-16_ohm_m2": 18.4, "lowest_plasma_frequency_eV": 2.54, "highest_plasma_frequency_eV": 3.43, "resistivity_times_mean_free_path_along_best_axis_1e-16_ohm_m2": 15.8, "resistivity_times_mean_free_path_along_worst_axis_1e-16_ohm_m2": 26.2}, "structure": {"cell": {"a": 4.564, "b": 2.884, "c": 4.914}, "sites": [["Ti", "2e", 0.25, 0, 0.162], ["Al", "2f", 0.25, 0.5, 0.659]], "relaxed_in": "r²SCAN", "starting_structure": "a calculated one from the Open Quantum Materials Database"}, "ground_state": {"method": "r²SCAN", "program": "dft", "energy_above_hull_meV_per_atom": 27, "magnetic_order": "antiferromagnetic"}, "notes_on_the_results": {"notes": ["The plasma frequency is 3.43 eV along c, 3.12 along a and 2.54 along b, with a root mean square of 3.05. On their own k-mesh, these sums have 0.55 states per eV and atom at the Fermi level.", "The resistivity times λ is 15.8 × 10⁻¹⁶ Ω m² along c, 16.3 along a and 26.2 along b, with a harmonic mean of 18.4.", "The remaining notes are on the crystal's structure and ground state.", "The crystal lies 27 meV per atom above another structure of this formula, one from the Materials Project in space group P4/mmm."]}, "run_times": {"this_property": ["r²SCAN single point with band energies, 5 runs (8 atoms, 1,872 k-points, spin-polarised): from 20 s (bands at 105 k-points) to 29 s (bands at 320 k-points) on 16 vCPUs (AMD EPYC), summing to 2.0 min.", "BoltzTraP2, band interpolation and Boltzmann transport, 3 runs (8 atoms, 10 bands): from 4 s (105 irreducible k-points) to 6 s (657 irreducible k-points) on 4 vCPUs (AMD EPYC), summing to 15 s.", "Together these used 32 vCPU-minutes."]}}